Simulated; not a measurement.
{"formula": "Ca2Au2Al", "space_group": "C2/m", "property": "orbital make-up of the electronic states", "method": {"name": "r²SCAN, with Löwdin's projections of the states", "program": "our DFT code", "known_error": "In our tests on 61 crystals, our DFT code and VASP agreed within 0.05 eV on a centre and 1 point on a share nine times in ten, but another choice of orbitals often changes a share by 10 to 60% of itself, and typically moves a centre by 0.1 eV, or by 0.3 for an early metal's d and 0.7 for a metal's p."}, "notes": ["Our DFT code projects the states on free atoms' orbitals, made orthogonal by Löwdin's method, and our own script averages over energy, so counts and shares are approximate.", "A shell's centre is the mean energy of the middle 80% of its filled states, over all its element's atoms, and its marks are the means around their 10% and 90% points. Its count includes its share of the bonds, so a formally empty shell has one too.", "Energies are from the Fermi level, and states are counted down to −12 eV, or −17 for Al 3p. A shell may have gaps between its marks, so its centre is a mean and needn't be a level. Weight in a distant band can pull a mark far out, and the centre too.", "Densities of states are of both spins, and are converged to about 5%, except beside narrow peaks and in dips. Those at the Fermi level are averaged over about 0.1 eV, so beside a steep edge they take in its tail.", "The rest of the states lies in shells that aren't named, such as most elements' outer s, or in no orbital, as between the atoms. Most metals' empty p shells aren't projected on, so their neighbours' counts and shares take in part of that weight.", "The empty d shell of Ca is projected on for the shares, and not for the counts.", "The d shell of Ca is wide enough to take in part of the neighbours' states, so its weight at the Fermi level can be too high.", "These states are calculated without spin–orbit coupling, which would split Au 5d."], "structure": {"cell": {"a": 11.176, "b": 4.411, "c": 10.835, "beta": 118.81}, "sites": [["Ca", "4i", 0.0045, 0, 0.1707], ["Ca", "4i", 0.1876, 0, 0.6075], ["Au", "4i", 0.3515, 0, 0.9315], ["Au", "4i", 0.4886, 0, 0.6261], ["Al", "4i", 0.2808, 0, 0.133]], "relaxed_in": "r²SCAN", "starting_structure": "a calculated one from the Alexandria database"}, "values": {"filled_shells": {"Au 5d": {"electrons_per_atom": 9.7, "centre_eV": -5.05, "lower_mark_eV": -5.9, "upper_mark_eV": -4.1}, "Al 3p": {"electrons_per_atom": 2.7, "centre_eV": -2.86, "lower_mark_eV": -6.2, "upper_mark_eV": -0.3}}, "states_at_the_fermi_level_per_eV_per_atom": 0.63, "mean_states_per_eV_per_atom_in_ranges_from_the_fermi_level": {"−1.5 to 0 eV": 0.4, "−0.3 to 0 eV": 0.57, "0 to 0.3 eV": 0.6, "0 to 1.5 eV": 0.55}, "shares_at_the_fermi_level_percent": {"Ca 3d": 33, "Al 3p": 30, "Au 5d": 6, "the rest": 31}, "states_at_the_fermi_level_per_eV_per_atom_of_its_element": {"Ca 3d": 0.53, "Au 5d": 0.087, "Al 3p": 0.94}}, "ground_state": {"method": "r²SCAN", "program": "our DFT code", "energy_above_hull_meV_per_atom": 43, "magnetic_order": "none"}, "notes_on_the_results": {"notes": ["Within 1.5 eV of the Fermi level the density of states, per eV and atom and averaged over about 0.1 eV, is highest (0.63) at the Fermi level. Within 1.5 eV of the Fermi level it is lowest (0.27) at −1.25 eV."]}, "run_times": {"this_property": ["Our DFT code, r²SCAN single point with density of states, 2 runs (10 atoms, 9×9×9 k-mesh, 17×17×17 k-mesh for the density of states): 79 to 97 s each on 16 vCPUs (AMD EPYC).", "Of these, the runs added for the analysis of the shells (methods run: r²SCAN) used 21 vCPU-minutes.", "Of these, the runs added for the analysis of the Fermi level (methods run: r²SCAN) used 26 vCPU-minutes.", "A calculation may also rest on runs that weren't added for it."]}}